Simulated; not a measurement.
{"formula": "La6Ru3Ag", "space_group": "P2_1/m", "property": "electric field gradients and quadrupole couplings", "method": {"name": "r²SCAN", "program": "dft", "known_error": "In our tests on 74 crystals, 83 quadrupole couplings of various elements lay typically 10% from the measured ones, and within 25% four times in five, though small ones can be far off."}, "notes": ["The gradients are for atoms at rest. Vzz is the tensor's principal value of largest size. A coupling is the size of eQVzz/h, for the isotope's tabulated quadrupole moment Q (Stone, IAEA, INDC(NDS)-0833, 2021). A site's number counts its element's sites in the structure's order."], "caution": "Some of these results are doubtful; see the notes after them.", "structure": {"cell": {"a": 12.098, "b": 4.236, "c": 12.08, "beta": 109.35}, "sites": [["La", "2e", 0.047, 0.25, 0.401], ["La", "2e", 0.1085, 0.25, 0.945], ["La", "2e", 0.3694, 0.25, 0.5462], ["La", "2e", 0.5688, 0.25, 0.9112], ["La", "2e", 0.7354, 0.25, 0.2377], ["La", "2e", 0.7934, 0.25, 0.7405], ["Ru", "2e", 0.0367, 0.25, 0.1758], ["Ru", "2e", 0.3417, 0.25, 0.9041], ["Ru", "2e", 0.7899, 0.25, 0.4913], ["Ag", "2e", 0.4312, 0.25, 0.2972]], "relaxed_in": "r²SCAN", "starting_structure": "a calculated one from the Alexandria database"}, "values": {"sites": {"La1": {"Vzz_1e21_V_per_m2": 7.07, "asymmetry": 0.31, "Vzz_axis": "towards a neighbouring Ru", "isotope": "139La", "quadrupole_coupling_size_MHz": 35.2, "highest_NQR_line_MHz": 7.47}, "La2": {"Vzz_1e21_V_per_m2": -6.23, "asymmetry": 0.84, "Vzz_axis": "at 87° to its shortest bond (to Ru)", "isotope": "139La", "quadrupole_coupling_size_MHz": 31.0, "highest_NQR_line_MHz": 6.15}, "La3": {"Vzz_1e21_V_per_m2": 4.34, "asymmetry": 0.24, "Vzz_axis": "at 60° to its shortest bond (to Ru)", "isotope": "139La", "quadrupole_coupling_size_MHz": 21.6, "highest_NQR_line_MHz": 4.61}, "La4": {"Vzz_1e21_V_per_m2": 13.1, "asymmetry": 0.28, "Vzz_axis": "towards a neighbouring Ru", "isotope": "139La", "quadrupole_coupling_size_MHz": 65.2, "highest_NQR_line_MHz": 13.9}, "La5": {"Vzz_1e21_V_per_m2": -6.02, "asymmetry": 0.23, "Vzz_axis": "at 88° to its shortest bond (to Ru)", "isotope": "139La", "quadrupole_coupling_size_MHz": 30.0, "highest_NQR_line_MHz": 6.4}, "La6": {"Vzz_1e21_V_per_m2": 6.49, "asymmetry": 0.11, "Vzz_axis": "at 82° to its shortest bond (to Ru)", "isotope": "139La", "quadrupole_coupling_size_MHz": 32.3, "highest_NQR_line_MHz": 6.91}, "Ru1": {"Vzz_1e21_V_per_m2": -6.6, "asymmetry": 0.25, "isotope": "101Ru", "quadrupole_coupling_size_MHz": 73.4, "highest_NQR_line_MHz": 21.8}, "Ru2": {"Vzz_1e21_V_per_m2": -5.54, "asymmetry": 0.04, "isotope": "101Ru", "quadrupole_coupling_size_MHz": 61.6, "highest_NQR_line_MHz": 18.5}, "Ru3": {"Vzz_1e21_V_per_m2": -6.4, "asymmetry": 0.22, "isotope": "101Ru", "quadrupole_coupling_size_MHz": 71.2, "highest_NQR_line_MHz": 21.2}, "Ag": {"Vzz_1e21_V_per_m2": -1.53, "asymmetry": 0.24}}}, "ground_state": {"method": "r²SCAN", "program": "dft", "energy_above_hull_meV_per_atom": 41, "magnetic_order": "none"}, "notes_on_the_results": {"notes": ["At Ru1, Ru2, Ru3 and Ag, a coarser mesh of k-points may change the gradient by up to a quarter, or by 0.04 × 10²¹ V/m² where it is small.", "Where the asymmetry is near 1, Vzz's sign and axis say little."]}, "run_times": {"this_property": ["r²SCAN single point with electric field gradients, 2 runs (20 atoms): 45 s (144 k-points) and 1.9 min (360 k-points) on 16 vCPUs (Intel Xeon)."]}}